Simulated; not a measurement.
{"formula": "TiNI", "space_group": "Pmmn", "property": "point defect", "of": {"defect": "interstitial H"}, "method": {"name": "HSE06 supercell at one k-point, with the atoms held where r²SCAN+rVV10 left them after a search in PBEsol, and corrected for its size", "program": "VASP 6.6.1, with our DFT code for the band gap and the permittivities, and pydefect 0.10.1 for the correction", "known_error": "Hydrogen's levels were 0.09 eV from measured ones on average in eight semiconductors; those tests had no host whose gap r²SCAN closes."}, "notes": ["Charges from +1 to −1 were calculated, in a supercell of 48 atoms whose images lie 10.6 Å apart. There, at one mean-value k-point, away from Γ, VASP relaxed twelve defect structures with PBEsol, and then, with r²SCAN+rVV10, the best at each charge that the defect held. A relaxation stops, often at its first step in the second functional, once it is predicted to gain under 4 meV more in the first or 8 meV in the second, and that gain is counted. One that runs out of steps may have up to 50 meV left. The size correction (after Kumagai and Oba) uses a static permittivity of 7 to 73 by axis, from our DFT code's perturbation theory with r²SCAN. That functional gives this crystal a direct gap of only 0.07 eV, so the permittivity is a rough one, from a coarse k-mesh that avoids the points of high symmetry.", "A shallow level's depth isn't the hybrid's own, since the model takes its mass and permittivity from the study in r²SCAN."], "caution": "Some of these results are doubtful; see the notes after them.", "values": {"host_band_gap_eV": 0.55, "stable_charges": [1, 0], "transition_levels": [{"charges": "+1/0", "above_valence_band_eV": 0.55, "below_conduction_band_eV": 0.0, "kind": "shallow donor"}]}, "structure": {"origin_choice": 2, "cell": {"a": 3.521, "b": 3.928, "c": 9.026}, "sites": [["Ti", "2a", 0.25, 0.25, 0.0777], ["N", "2b", 0.25, 0.75, 0.0342], ["I", "2b", 0.25, 0.75, 0.6796]], "relaxed_in": "r²SCAN+rVV10", "starting_structure": "a measured one from the Crystallography Open Database"}, "ground_state": {"method": "r²SCAN+rVV10", "program": "our DFT code", "energy_above_hull_meV_per_atom": 0, "magnetic_order": "none"}, "notes_on_the_results": {"notes": ["VASP then ran HSE06 on two of the defect's structures and on the perfect cell, with the atoms held. Those are the states that were stable in r²SCAN or might become so, and the hybrid hasn't tested any other charge. The valence-band top is the perfect cell's highest level, moved by r²SCAN's step from its k-point to the true top, and the gap of 0.5 eV is HSE06's by our DFT code. Spin–orbit coupling is left out, and may narrow that gap by up to a few tenths of an eV.", "As the Fermi level rises through the gap, the defect's charge goes from +1 to 0. (+1/0) is shallow: no deeper state of its electron was found, and a hydrogen-like model with a calculated band mass of 0.31 free-electron masses binds it by under 0.01 eV. No negative state was found to be stable in the gap.", "Counting from the valence-band top, the study from r²SCAN+rVV10's energies, in the same gap, has (+1/0) shallow, under 0.01 eV from the conduction-band bottom by a hydrogen-like model.", "At a charge of +1, it has 1 N at 1.04 Å.", "In HSE06 some of the charge is in a band at a charge of 0, so that state is left out.", "These further numbers aren't settled. A state at a charge of 0 isn't counted, since some of the charge is in a band. If it is counted, then by HSE06's own states, at +1 and 0, (+1/0) lies 0.23 eV inside the conduction band. The energy of so spread an electron depends on the cell. At its one k-point, the perfect crystal's lowest empty level lies 0.50 eV above the conduction-band bottom, and the electron gains up to 0.13 eV by exchange with itself.", "Only its likeliest places were calculated, so a lower one may have been missed. With so narrow a gap in r²SCAN the bands are far from parabolic, so the band mass is rough, and so is a shallow level's depth. Only the nearest neighbours are listed, so longer bonds may be left out.", "The remaining notes are on the crystal's structure and ground state.", "In r²SCAN+rVV10, a gap as narrow as this crystal's is often half the real one, or less."]}, "run_times": {"this_property": ["Our DFT code, r²SCAN single point, 2 runs (6 atoms): 8 s (80 k-points) and 13 s (720 k-points) on 4 vCPUs (AMD EPYC).", "Our DFT code, r²SCAN single point with band energies (6 atoms, 336 k-points, bands at 303 k-points): 7 s on 16 vCPUs (AMD EPYC).", "Our DFT code, r²SCAN single point with band energies, 2 runs (6 atoms, 336 k-points): 9 s (bands at 4 k-points) and 14 s (bands at 15 k-points) on 4 vCPUs (AMD EPYC).", "Our DFT code, HSE06 single point with band energies, 2 runs (6 atoms, 120 k-points): 52 s (bands at 2 k-points) and 69 s (bands at 4 k-points) on 16 vCPUs (AMD EPYC).", "Our DFT code, HSE06 single point (6 atoms, 120 k-points): 35 s on 16 vCPUs (AMD EPYC).", "Our DFT code, r²SCAN single point with band energies (6 atoms, 160 k-points, bands at 4 k-points): 9 s on 4 vCPUs (AMD EPYC).", "Our DFT code, r²SCAN DFPT permittivity and Born charges with their ground state (6 atoms, 64 k-points): 3.2 min on 4 vCPUs (AMD EPYC).", "Our DFT code, r²SCAN DFPT Γ-point phonons with their ground state (6 atoms, 64 k-points): 6.9 min on 4 vCPUs (AMD EPYC).", "pydefect, finite-size charge corrections, 13 runs: 2 to 4 s each on 4 vCPUs, summing to 33 s.", "Its runs, timed or not, include those on the perfect crystal, and the semilocal search for the defect's structures."]}}